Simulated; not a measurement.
{"film": "amorphous In–Ga–Zn oxide (In:Ga:Zn = 2:3:1)", "defect": "an oxygen vacancy", "method": "Plane-wave PAW DFT in VASP 6.6.1, with the potentials In_d, Ga_d_GW, Zn, O and H, at 450 eV, in a periodic amorphous cell of about 72 metal atoms, made self-consistent at the one k-point (¼, ¼, ¼). Each run begins with a rough one in PBEsol, which in a charged cell gives a BRMIX warning, as it starts from neutral atoms. Every run is a single point at a structure that r²SCAN relaxed in our DFT code, in a cell that a learned potential had quenched. A defect's structure is a minimum from a search about one site. It needn't be the lowest there, nor its charge the stable one. The cell has one defect for about 100 O, and a uniform background cancels any charge. Its O are matched to the perfect film's by the least movement, which also names any vacant site, and a distance from the defect is from the nearest of that site and its H. The O K edge is the absorption of X-rays by one O's 1s electron, in the dipole approximation, as the mean of three polarisations. The cell is made self-consistent, without spin, with a whole 1s electron or half of one taken from that O and from the cell, in the meta-GGA r²SCAN or LAK. With that density held, the empty levels are found at four special k-points. A line's energy is its level, plus the cost in total energy of the whole hole in the same functional, plus one constant for each method, which puts crystalline ZnO's highest peak at 537.6 eV, the median of seven published spectra, which span 1.1 eV. Lines are Gaussians, 1 eV wide at half height, and there are no vibrations or excitations of a second electron. Everything is for 528 to 548 eV. The edge is where the cross-section first reaches 0.25 Mb, the mean energy is weighted by it, and a peak is a maximum that stands out by 3% of the highest. An initial-state shift is the depth of r²SCAN's 1s level with no hole, less the mean in the perfect cell. For that, the levels of the half of the atoms that lie furthest from the defect are aligned with the perfect cell's. The O is the hydroxyl's, or at a vacancy the one within 4 Å whose level the vacancy changes most, up or down. It's compared with the O at the same site of the perfect film. A film's spectrum would be the mean over all its O. In, Ga and Zn count as bonded to O within 2.65, 2.35 and 2.5 Å, and to H within 2.45, 2.2 and 2.25, and H to O within 1.3.", "film's_making": "The film is modelled by 8 cubic, periodic and stoichiometric cells of 174 atoms, with no surface and no hydrogen of their own. A learned potential cooled each from a melt, at 10 K/ps from 1,900 to 700 K, at no pressure. r²SCAN relaxed the cells to zero pressure, though a cube keeps a shear stress of about 1 GPa, and aged them: it put a vacancy (neutral, and +2) or a proton at each O, or a hydride beside each metal atom, relaxed, undid that and relaxed again, and kept any form that was over 0.04 eV lower with no O–O or metal–metal bond. A wider search can still find lower ones. A sputtered or ALD film isn't made so, and its structure may differ.", "known_errors": "At three sites in r²SCAN with a whole hole, a 3×3×3 mesh in place of the four k-points changed the cross-section by 1% on average, and moved the edge and peaks by at most 0.1 eV, though a faint peak can come or go. No larger cell was tried, and no second code has repeated a spectrum.", "lab_check": "Six measured peaks of crystalline β-Ga₂O₃, In₂O₃ and Mg(OH)₂ were compared with our nearest ones. On the scale that we had fixed beforehand, from the highest peaks of ZnO and MgO, r²SCAN's with a whole hole were 1.0 eV off on average, or 30% of the peaks' spacing, which misses our bar of 15%. That matched different peaks of MgO, so after seeing the spectra we set the scale here on ZnO alone. On it the miss is 0.5 eV (15%) with a whole hole in either functional, which is no fresh test. Half a hole does as well on the oxides, but gives no separate first peak in the hydroxide. The heights weren't checked, and we found no measured spectrum of a film like these or of a defect.", "series": "O K edges: oxygen vacancies in amorphous In–Ga–Zn oxide (In:Ga:Zn = 2:3:1)", "cell": {"name": "cell 8, site 119", "atoms_with_no_defect": "In24 Ga36 Zn12 O102", "side_Å": 12.92, "film's_density_g/cm³": 5.81}, "charge": "0", "metals_about_the_vacant_site_in_the_perfect_film": "InGaZn", "atoms_within_4_Å_of_the_defect_or_described_below,_by_their_numbers_in_this_cell,_xyz_in_Å": "the vacant site: 0.00 0.00 0.00; In 20: 0.85 1.02 -1.21; Ga 48: 1.03 0.76 1.52; Zn 71: -1.64 -1.36 -0.46; O 120: -2.16 0.21 -1.61; O 166: 1.31 -0.92 2.20; O 108: -1.87 -1.43 1.52; O 97: -0.67 -2.10 -2.03; O 149: -2.38 1.35 1.48; O 111: -0.82 2.75 -1.33; O 131: 2.15 -2.27 -0.84; O 145: 0.16 0.69 -3.19; In 3: -2.63 1.91 -0.49; O 147: 0.12 1.62 2.97; In 19: 1.84 -2.66 1.24; O 132: 0.00 -3.44 0.66; O 72: 1.89 2.91 -0.67; O 119: 2.68 0.27 -2.38; Ga 45: 0.90 -2.99 -2.04; O 159: 2.72 1.51 2.07; Ga 42: -1.47 2.50 2.60; Ga 31: -1.59 0.18 -3.60; Ga 26: -1.23 -3.07 2.16; Ga 44: -3.06 -0.31 2.56", "about_this_form": ["The film doesn't go back once this defect is undone, so its changes include a lasting rearrangement."], "O": "atom 72", "is": "the most changed O within 4 Å", "neighbours_(and_how_many_O_each_metal_has)": "Zn at 1.98 Å (5 O), In at 2.14 Å (6 O), In at 2.22 Å (4 O), In at 2.35 Å (6 O)", "from_the_defect_Å": 3.53, "in_the_perfect_film": "Zn at 2.06 Å (5 O), In at 2.14 Å (5 O), In at 2.17 Å (6 O), In at 2.30 Å (6 O)", "moved_from_there_Å": 0.14, "initial-state_shift_in_r²SCAN_eV": -0.01, "of_which_the_change_from_the_perfect_film_eV": -0.5, "absorption_in_the_perfect_film": {"cross-section_in_Mb_at_every_0.5_eV_from_528_eV": {"r²SCAN, whole hole": "0.00 0.00 0.00 0.00 0.00 0.01 0.06 0.15 0.37 0.71 1.07 1.23 1.13 1.04 0.89 0.66 0.53 0.56 0.63 0.62 0.62 0.67 0.68 0.59 0.44 0.36 0.34 0.34 0.36 0.37 0.35 0.30 0.30 0.33 0.34 0.33 0.34 0.35 0.35 0.36 0.36", "r²SCAN, half a hole": "0.00 0.00 0.00 0.00 0.01 0.03 0.09 0.20 0.39 0.68 1.05 1.18 1.14 1.19 1.15 0.86 0.71 0.76 0.79 0.79 0.80 0.83 0.85 0.73 0.57 0.49 0.43 0.43 0.46 0.44 0.37 0.35 0.38 0.40 0.39 0.39 0.39 0.38 0.39 0.39 0.37", "LAK, whole hole": "0.00 0.00 0.00 0.00 0.00 0.02 0.06 0.16 0.38 0.71 1.08 1.27 1.16 1.02 0.83 0.62 0.53 0.55 0.59 0.56 0.58 0.63 0.64 0.55 0.41 0.34 0.33 0.32 0.34 0.37 0.35 0.30 0.30 0.33 0.34 0.34 0.35 0.35 0.33 0.34 0.35"}, "peaks_in_eV_(and_Mb)": {"r²SCAN, whole hole": "533.5 (1.23), 538.8 (0.69), 542.4 (0.37)", "r²SCAN, half a hole": "533.4 (1.18), 534.7 (1.21), 538.8 (0.86), 542.1 (0.46)", "LAK, whole hole": "533.5 (1.27), 538.8 (0.65), 542.5 (0.37)"}, "edge_eV": {"r²SCAN, whole hole": 531.78, "r²SCAN, half a hole": 531.65, "LAK, whole hole": 531.75}, "mean_energy_eV": {"r²SCAN, whole hole": 538.09, "r²SCAN, half a hole": 538.2, "LAK, whole hole": 538.05}}, "absorption_with_the_defect": {"cross-section_in_Mb_at_every_0.5_eV_from_528_eV": {"r²SCAN, whole hole": "0.00 0.00 0.00 0.00 0.00 0.03 0.10 0.22 0.41 0.59 0.74 0.92 1.14 1.15 0.97 0.80 0.73 0.71 0.65 0.55 0.56 0.65 0.65 0.53 0.41 0.35 0.34 0.35 0.35 0.32 0.31 0.32 0.34 0.37 0.40 0.40 0.39 0.39 0.38 0.39 0.44", "r²SCAN, half a hole": "0.00 0.00 0.00 0.01 0.03 0.08 0.15 0.29 0.44 0.58 0.72 0.92 1.12 1.18 1.07 1.00 1.02 0.98 0.81 0.71 0.74 0.82 0.81 0.67 0.54 0.46 0.43 0.43 0.41 0.38 0.37 0.38 0.42 0.45 0.45 0.43 0.43 0.42 0.41 0.46 0.52", "LAK, whole hole": "0.00 0.00 0.00 0.00 0.01 0.04 0.11 0.23 0.41 0.58 0.73 0.93 1.17 1.14 0.93 0.77 0.70 0.67 0.60 0.51 0.52 0.61 0.61 0.50 0.39 0.34 0.32 0.33 0.35 0.32 0.31 0.32 0.34 0.37 0.39 0.40 0.38 0.38 0.37 0.39 0.45"}, "peaks_in_eV_(and_Mb)": {"r²SCAN, whole hole": "534.2 (1.18), 538.7 (0.67)", "r²SCAN, half a hole": "534.4 (1.19), 538.7 (0.83), 544.7 (0.45)", "LAK, whole hole": "534.2 (1.19), 538.7 (0.63)"}, "edge_eV": {"r²SCAN, whole hole": 531.58, "r²SCAN, half a hole": 531.37, "LAK, whole hole": 531.56}, "mean_energy_eV": {"r²SCAN, whole hole": 538.28, "r²SCAN, half a hole": 538.37, "LAK, whole hole": 538.27}}, "change_from_the_perfect_film_eV": {"edge": {"r²SCAN, whole hole": -0.2, "r²SCAN, half a hole": -0.29, "LAK, whole hole": -0.2}, "mean energy": {"r²SCAN, whole hole": 0.19, "r²SCAN, half a hole": 0.16, "LAK, whole hole": 0.22}}, "run_times": ["r²SCAN ground state, with core levels and field gradients, in VASP, 2 runs (173 to 174 atoms): 654 to 685 s each on 16 vCPUs (Intel Xeon).", "r²SCAN single point with a core hole, and its absorption at that density, in VASP, 2 runs (173 to 174 atoms): 2,240 to 2,369 s each on 16 vCPUs (AMD EPYC, Intel Xeon).", "r²SCAN single point with half a core hole, and its absorption at that density, in VASP, 2 runs (173 to 174 atoms): 1,918 to 2,172 s each on 16 vCPUs (Intel Xeon).", "LAK single point with a core hole, and its absorption at that density, in VASP, 2 runs (173 to 174 atoms): 2,634 to 3,117 s each on 16 vCPUs (AMD EPYC).", "LAK ground state, with core levels and field gradients, in VASP, 2 runs (173 to 174 atoms): 746 to 914 s each on 16 vCPUs (AMD EPYC)."]}